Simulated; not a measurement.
{"formula": "ZrIrGe", "space_group": "Pnma", "property": "Bader charges", "method": {"name": "r²SCAN, with Bader's analysis of the density", "program": "our DFT code", "known_error": "In our tests on over 100 crystals, our DFT code's and VASP's mean charges of an element differed by 0.01 e in the median, and by about 0.3 e at most, in perchlorates, where our DFT code's match a calculation with all the electrons."}, "notes": ["A Bader charge is not an oxidation state: in a salt it's usually smaller, and in an alloy it also counts how the atoms share the space.", "Our own script averages the atoms' charges, and gives any maximum of the density on a bond between two like atoms of a non-metal or metalloid to those atoms.", "Electrons between the atoms, as in an electride, count as an atom's unless the density has a maximum there.", "The values leave out spin–orbit coupling."], "caution": "The crystal's structure or ground state is in some doubt; see the notes after the results.", "values": {"mean_charges_e": {"Zr": 1.67, "Ir": -1.36, "Ge": -0.31}, "mean_basin_volumes_Å3": {"Zr": 13.6, "Ir": 21.2, "Ge": 15.5}}, "structure": {"cell": {"a": 6.605, "b": 4.043, "c": 7.538}, "sites": [["Zr", "4c", 0.0197, 0.25, 0.1877], ["Ir", "4c", 0.1503, 0.25, 0.5651], ["Ge", "4c", 0.2702, 0.25, 0.8829]], "relaxed_in": "r²SCAN", "starting_structure": "a calculated one from the Materials Project"}, "ground_state": {"method": "r²SCAN", "program": "our DFT code", "energy_above_hull_meV_per_atom": 0, "magnetic_order": "none"}, "notes_on_the_results": {"notes": ["The remaining notes are on the crystal's structure and ground state.", "Learned potentials relaxed some other structures of this formula and put them higher, and DFT didn't calculate them, so one may still be lower."]}, "run_times": {"this_property": ["Our DFT code, r²SCAN single point with Bader charges (12 atoms, 450 k-points): 15 s on 16 vCPUs (AMD EPYC)."]}}